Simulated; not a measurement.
{"property": "core-level binding energies and their shifts (XPS)", "surface": "bare anatase TiO₂(101)", "species": "NH3 (ammonia), adsorbed whole. Its N is bonded to 1 Ti of the surface.", "structure_from": "r²SCAN+rVV10 in our DFT code relaxed it, after a search with a learned potential. It's the lowest structure found in which the adsorbate stays whole, and its reactions, which may lead lower, weren't searched for. In that functional it lies at -1.30 eV from the clean slab and the free adsorbate.", "series": ["Core levels after adsorption of the hydrides of C, N, O and F on bare anatase TiO₂(101), changing the element", "Core levels after adsorption of ammonia and the methylamines on bare anatase TiO₂(101), changing the number of methyl groups", "Core levels after adsorption of ammonia and the primary amines, RNH2, on bare anatase TiO₂(101), changing the group R", "Core levels after adsorption of NHx on bare anatase TiO₂(101), changing the number of H", "Core levels after adsorption of NH3 on bare oxides, changing the oxide", "Core levels after adsorption of NH3 on bare TiO₂ and SrTiO₃, changing the form and face"], "slab": "The slab was cut from the bulk crystal, with 4 corrugated layers, of which the lowest is held. Its back is bare and relaxed. Here its cell has 96 O, 48 Ti, N and 3 H in all, on 1.16 nm², which makes 0.86 of the added species per nm².", "definition": "A binding energy is the energy that takes one electron out of that atom's core shell, with the other electrons relaxed and the nuclei held, as in the main line of an X-ray photoelectron spectrum (XPS). It counts from the clean face's vacuum level, with the substrate's own lines held where they are on the clean face, as spectra are aligned in practice. A measured spectrum counts from the sample's Fermi level, and so lies several eV lower, so it's the distances between the lines here, the substrate's included, that compare with one. A shift is this line less the other, so that a positive one is a higher binding energy. Its initial-state part is the change in the depth of the shell's Kohn–Sham level without a hole, and its final-state part is the rest, which is negative where the hole is better screened. Satellites, multiplets and vibrations are left out.", "method": "Plane-wave PAW DFT in VASP 6.6.1, in r²SCAN, HSE06 and PBEsol, all on that one structure, with a cutoff of 450 eV, real-space projectors, Gaussian smearing of 0.05 eV, the Γ point, and the Coulomb kernel cut off across the vacuum. The PAW files are O, Ti_sv, N_GW and H. Each energy is the difference of two self-consistent total energies, with and without the hole (ΔSCF). The hole is spherical and has no spin, and the rest of the core is frozen. The runs have no spin. The electron leaves the slab. Our own classical correction turns the thin slab, with a hole in every cell, into a thick solid with one hole. It treats the hole as a charge in a layered dielectric (after Komsa and Pasquarello, Phys. Rev. Lett. 110, 095505, 2013), whose permittivity is the slab's own answer to a field in r²SCAN. With a hole the bands' fillings are held, with few or no empty bands, so VASP's warnings of too few bands and of their order are expected. The energy is minimised until a step gains under 3 meV, or for at most 16 steps (twice, if those still gain over 30), in PBEsol from the ground state's orbitals, and then in each other functional from the last one's. That aims at the state which grows out of the ground state, though where the hole pulls an empty level down, electrons can drift into it. Charges are Bader's, from critic2, and count the hole's own. They're only a rough guide to a shift, since a hole makes its atom's basin swell, and the border between two atoms of one element moves easily. So a species' gain of Bader electrons overstates what the hole draws from the slab, most of all where its atom is bonded to the surface. A bond here is a distance within about 0.4 Å of the sum of two covalent radii.", "scale": "The calculation gives only differences, so each functional is made to match one measured line of each element, which no shift depends on: N 1s at 405.52 eV in NH3 gas (as given by Jana and Herbert, 2023); Ti 2p3/2 at 453.8 eV from the Fermi level in titanium (as given by the X-Ray Data Booklet), with HSE06 made to match r²SCAN on TiCl4 gas instead; O 1s at 539.9 eV in H2O gas (as given by Ozaki et al., 2016). ", "known_errors": "Our lab check was on OH, water and small molecules on oxides, half of them on TiO₂. r²SCAN missed 14 measured shifts between two lines of one element in one sample by 0.30 eV on average, or 11% of their mean size (HSE06 by 0.31 eV and PBEsol by 0.29 eV), and by 1.1 at most, and had the right sign in 14 of the 14 of 0.2 eV or more. It missed 4 distances between lines of unlike elements by 0.34 eV on average, or 0.16% (HSE06 by 0.26 eV and PBEsol by 0.53 eV), and by 0.5 at most. That met our own marks. A transition metal's own line in a compound is less sure: r²SCAN missed 6 measured shifts of Ti, Cr, Fe and Co between gases by 0.45 eV on average, or 18% (HSE06 by 0.30 eV). The scale of Ti is set in a metallic crystal, and carries over to other materials less well. On such scales r²SCAN's binding energies of gases were off from measurements by -0.1 to +0.1 eV for Sn, -1.2 to -0.3 eV for Ti, -1.1 to -0.3 eV for Cr, +0.3 to +0.4 eV for Fe and +0.2 to +0.9 eV for Co (at most 0.3%), and no other element was tested. A distance between such a line and another element's has that error too, and shifts between like compounds should be surer. On the molecules by which we chose the PAW files, r²SCAN's shifts differed on average from those of all-electron PySCF, whose whole core relaxes, by 0.04 eV for N (1%; 8 molecules; 0.02 eV in the final-state part alone), 0.09 eV for Ti (3%; 3 molecules; 0.10 eV in the final-state part alone) and 0.03 eV for O (2%; 8 molecules; 0.05 eV in the final-state part alone). In tests on a few insulators and semiconductors, a line moved by 0.03 eV on average and 0.16 at most with the holes twice as far apart, at the same coverage (21 holes, in PBEsol); by 0.03 eV on average and 0.10 at most with a thicker slab (9 holes, in PBEsol); by 0.01 eV on average and 0.08 at most with a finer k-mesh (15 holes, in PBEsol); by 0.03 eV on average and 0.13 at most with a cutoff of 600 eV and exact projectors (9 holes, in r²SCAN). Between our thin slabs of one compound, the distance of the substrate's own lines from each other varies by up to about 0.4 eV (0.7 in SrTiO₃). No shift of a surface species from a free molecule was checked against measurements, and such a one also has the error of the face's vacuum level. The lines are for this coverage, and include the field of the species in the other cells. In three PBEsol tests outside metals, a quarter of the coverage moved a line by 0.14 to 0.37 eV, or 14 to 27% of the species' change to the vacuum level. A line also depends on its structure: bonds 0.02 Å shorter moved one molecule's Hf 4f by 0.22 eV.", "substrate": {"about": "Its own lines are of a hole on one atom near the clean slab's middle, which is only 6 Å under its outermost atoms, moved by their initial-state shifts to the mean of that element's atoms there.", "binding_energy_eV": {"Ti 2p3/2": {"r²SCAN": 463.4, "HSE06": 463.7, "PBEsol": 462.98}, "O 1s": {"r²SCAN": 535.58, "HSE06": 535.64, "PBEsol": 535.67}}, "electronic_permittivity_in_the_slab's_middle_in_r²SCAN": 5.3, "change_of_the_vacuum_level_from_the_clean_face's_in_r²SCAN_eV": -0.78}, "lines": [{"line": "N 1s", "atom": "N1", "which_is": "N in NH3, bonded to 3 H, and to Ti of the surface", "atoms_like_it_with_itself": 1, "bond_lengths_ang": {"H": [1.01, 1.01, 1.02], "surface Ti": [2.26]}, "height_over_the_clean_face's_outermost_heavy_atom_ang": 1.3, "binding_energy_eV": {"r²SCAN": 405.88, "HSE06": 405.96, "PBEsol": 405.77}, "shifts": [{"from": "free NH3's N bonded to 3 H", "eV": {"r²SCAN": 0.36, "HSE06": 0.44, "PBEsol": 0.25}, "initial-state_part_in_r²SCAN_eV": 2.3, "final-state_part_in_r²SCAN_eV": -1.94}], "in_r²SCAN": {"bader_charge_without_and_with_the_hole_e": [-1.26, -1.36], "species'_gain_of_bader_electrons_with_the_hole": 0.16, "correction_for_the_hole's_images_already_included_eV": 3.43}}, {"line": "Ti 2p3/2", "atom": "Ti2", "which_is": "surface Ti bonded to 5 O, and to N of the species", "atoms_like_it_with_itself": 1, "bond_lengths_ang": {"O": [1.83, 1.87, 1.97, 1.98, 2.04], "species N": [2.26]}, "height_over_the_clean_face's_outermost_heavy_atom_ang": -0.7, "binding_energy_eV": {"r²SCAN": 463.43, "HSE06": 463.69, "PBEsol": 463.01}, "shifts": [{"from": "the substrate's own line", "eV": {"r²SCAN": 0.03, "HSE06": -0.01, "PBEsol": 0.03}, "initial-state_part_in_r²SCAN_eV": -0.17, "final-state_part_in_r²SCAN_eV": 0.2}], "in_r²SCAN": {"bader_charge_without_and_with_the_hole_e": [2.3, 2.1], "correction_for_the_hole's_images_already_included_eV": 3.01}}], "agreement_of_the_functionals": {"shifts_whose_sign_they_agree_on": 1, "shifts_whose_sign_they_disagree_on": 0, "other_shifts_within_0.1_eV_of_zero_in_one_or_more": 1, "their_mean_span": "0.11 eV, or 59% of the shifts' mean size"}, "clean_face's_top_atoms'_binding_energies_in_r²SCAN_eV": ["Ti bonded to 5 O, 0.9 Å deep: 463.26", "Ti bonded to 6 O, 1.4 Å deep: 463.46"], "structure": {"about": "In Å, with z along the outward normal. The atoms with lines are numbered, and the rest of the species and the slab's nearest atoms follow.", "cell_ang": [[11.325, 0.0, 0.0], [0.0, 10.247, 0.0], [0.0, 0.0, 25.0]], "atoms": ["N1 0.00 0.00 0.00", "Ti2 -0.06 0.99 -2.04", "H -0.93 -0.13 0.39", "H 0.55 0.55 0.65", "H 0.43 -0.92 -0.08", "O -0.05 2.65 -1.25", "O -0.06 1.98 -3.62", "O -1.97 0.51 -1.98", "O 1.86 0.52 -1.99", "O -0.06 -0.91 -2.78", "O 1.79 -2.47 -1.33", "Ti -0.06 3.77 -2.70", "Ti -1.94 -1.31 -2.77", "Ti 1.83 -1.31 -2.78", "O -1.91 -2.48 -1.33"]}, "run_times": ["the ground state of a slab in VASP, in PBEsol and then r²SCAN and then HSE06, with its answer to a field (148 atoms): 6,087 s on 16 vCPUs (AMD EPYC).", "a core hole of a slab in VASP, in PBEsol and then r²SCAN and then HSE06, 2 runs (148 atoms): 2,292 to 3,529 s each on 16 vCPUs (AMD EPYC)."]}